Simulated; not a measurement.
{"formula": "Y4RhTe3", "space_group": "P2/c", "property": "electric field gradients and quadrupole couplings", "method": {"name": "r²SCAN+rVV10", "program": "dft", "known_error": "In our tests on 74 crystals, 83 quadrupole couplings of various elements lay typically 10% from the measured ones, and within 25% four times in five, though small ones can be far off."}, "notes": ["The gradients are for atoms at rest. Vzz is the tensor's principal value of largest size. A site's number counts its element's sites in the structure's order.", "Spin–orbit coupling is left out, which can move the gradients at and beside Te. In our tests it moved some heavy elements' by next to nothing, and Bi's in Bi₂Se₃ by over half."], "caution": "Some of these results are doubtful; see the notes after them.", "structure": {"cell": {"a": 7.638, "b": 8.641, "c": 7.263, "beta": 109.05}, "sites": [["Y", "4g", 0.215, 0.1115, 0.0057], ["Y", "4g", 0.2259, 0.3375, 0.4706], ["Rh", "2e", 0, 0.1143, 0.25], ["Te", "2e", 0, 0.6152, 0.25], ["Te", "2f", 0.5, 0.3875, 0.25], ["Te", "2f", 0.5, 0.8777, 0.25]], "relaxed_in": "r²SCAN+rVV10", "starting_structure": "a calculated one from the Alexandria database"}, "values": {"sites": {"Y1": {"Vzz_1e21_V_per_m2": 1.8, "asymmetry": 0.9}, "Y2": {"Vzz_1e21_V_per_m2": -1.62, "asymmetry": 0.51}, "Rh": {"Vzz_1e21_V_per_m2": -3.21, "asymmetry": 0.08, "Vzz_axis": "at 54° to its shortest bond (to Y)"}, "Te1": {"Vzz_1e21_V_per_m2": -1.92, "asymmetry": 0.12}, "Te2": {"Vzz_1e21_V_per_m2": -8.54, "asymmetry": 0.09}, "Te3": {"Vzz_1e21_V_per_m2": 6.54, "asymmetry": 0.46}}}, "ground_state": {"method": "r²SCAN+rVV10", "program": "dft", "energy_above_hull_meV_per_atom": 24, "magnetic_order": "none"}, "notes_on_the_results": {"notes": ["At Rh, a coarser mesh of k-points changes the gradient by 5%.", "By Löwdin's projections, Rh's d orbitals hold 8.43 electrons, and dxy + dx²−y² − (dxz + dyz)/2 − dz² is −0.01, with z along the axis of Vzz. These counts move charge from anions to cations, so they compare only between sites with like neighbours, and to about 0.03 electron. A positive imbalance makes Vzz more positive, but uneven p orbitals, which aren't counted, often outweigh it.", "At Y1, Y2, Te1, Te2 and Te3, a coarser mesh of k-points may change the gradient by up to a quarter, or by 0.04 × 10²¹ V/m² where it is small.", "Where the asymmetry is near 1, Vzz's sign and axis say little."]}, "run_times": {"this_property": ["r²SCAN+rVV10 single point with electric field gradients, 2 runs (16 atoms): 14 s (192 k-points) and 52 s (432 k-points) on 16 vCPUs.", "r²SCAN+rVV10 single point (16 atoms, 192 k-points): 22 s on 16 vCPUs (AMD EPYC).", "Together these used 23 vCPU-minutes."]}}